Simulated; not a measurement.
{"formula": "BaPdZnGa2", "space_group": "I-4m2", "property": "optical response and colour of a metal", "method": {"name": "r²SCAN", "program": "dft", "known_error": "In our tests on 21 metals, its reflectance near 633 nm missed the measured one by 4 percentage points in the median, but by 19 to 28 in copper, TiN and AuAl₂, and in an earlier test by 38 in VN."}, "notes": ["The spectrum is that of independent particles, without local fields or spin–orbit coupling. The free electrons' damping isn't calculated, but taken as 0.1 eV. The transitions between bands are smeared by 0.1 eV, and their lifetimes, which would smooth peaks and dips, are left out.", "A reflectance is a flat surface's at normal incidence, and the colour is that of its mirror reflection in daylight. They and ε are means over polarisations. The film is free-standing and has that mean ε, and the sunlight is AM1.5G. The sphere is far smaller than the wavelength, and a value for a range is a mean over photon energy. The dip is the lowest clear local minimum from 390 to 750 nm, and its place is only rough.", "The lowest plasmon is taken as the first energy at which ε₁ rises through zero with an ε₂ under 2, or under 5 if that zero is sharp. The strongest peak of energy loss can lie far higher. Over 8 eV ε₁ often grazes zero, so the plasmon can be many eV wide, and another zero could have counted. Its energy hasn't been tested against measurement."], "structure": {"cell": {"a": 4.582, "c": 10.396}, "sites": [["Ba", "2a", 0, 0, 0], ["Pd", "2c", 0, 0.5, 0.25], ["Zn", "2d", 0, 0.5, 0.75], ["Ga", "4e", 0, 0, 0.3635]], "relaxed_in": "r²SCAN", "starting_structure": "a calculated one from the Alexandria database"}, "values": {"unscreened_plasma_energy_of_free_electrons_eV": 4.49, "least_unscreened_plasma_energy_over_polarisations_eV": 4.33, "polarisation_of_plasmon_and_onset": "none, as they are those of the mean ε", "lowest_plasmon_eV": 11.39, "interband_onset_eV": null, "reflectance_percent": {"450 nm": 49, "550 nm": 53, "633 nm": 63, "650 nm": 63}, "permittivity_at_633_nm": {"ε1": -8.1, "ε2": 15}, "dip_in_reflectance": {"wavelength_nm": 530, "reflectance_percent": 51}, "interband_ε2": {"0.5 eV": 47, "0.75 eV": 39, "1 eV": 30, "1.25 eV": 25, "1.5 eV": 27, "2 eV": 14, "3 eV": 8.0, "5 eV": 5.6}, "plasmonic_quality_−ε1/ε2_at_633_nm": 0.54, "colour_CIELAB": {"L*": 79, "a*": 4, "b*": 5, "C*": 7}, "sunlight_absorbed_by_an_opaque_piece_percent": 39, "daylight_through_a_10_nm_film_percent": 32, "width_of_hyperbolic_range_eV": 0.0, "absorption_of_a_small_sphere_in_water_um2_per_um3": {"400 to 700 nm": 24, "700 to 1350 nm": 5.3}, "mean_interband_ε2_from_800_to_2500_nm": 32}, "ground_state": {"method": "r²SCAN", "program": "dft", "energy_above_hull_meV_per_atom": 56, "magnetic_order": "none"}, "notes_on_the_results": {"notes": ["The free electrons' plasma energy is 4.49 eV (4.6 across c and 4.3 along c). The mean ε₁ first rises through zero at 3.26 eV, but with an ε₂ of 7.8 that is too damped to count as a plasmon. The lowest zero that is sharp, or has little loss, is the plasmon at 11.39 eV.", "The mean ε₂ of the transitions between bands is already over 1 at 0.3 eV, the lowest energy that is looked at, so no onset is given. A clear window, in which it stays under 1 just above the plasmon, is looked for only where the plasmon lies under 5 eV.", "At 633 nm, depending on the polarisation, it reflects 61% across c and 67% along c, a contrast of 6 points.", "The absorption of a small sphere of it in water has no strong, clear peak between 0.5 and 5 eV, but rises to 89 μm² per μm³ by 5 eV. The sphere's plasmon needs ε₁ near −3.5 and a small ε₂.", "From 2.88 eV to 3.55 eV, ε₁ is negative for one polarisation and positive for another. But to count as hyperbolic it has to be larger in size than ε₂ in both, and no such range is 0.05 eV wide. Within that stretch it comes nearest at 3.16 eV, where ε is −3.0 + 7.5i across c and 2.8 + 7.0i along c."]}, "run_times": {"this_property": ["r²SCAN single point with independent-particle optics (5 atoms, 600 k-points, 76 bands, k·p interpolation between the k-points): 55 s on 4 vCPUs (AMD EPYC)."]}}